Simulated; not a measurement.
{"formula": "Nb3MoO8", "space_group": "Cm", "property": "magnetic moments under pressure", "method": {"name": "r²SCAN+U (U = 2.7 eV on Mo), from cells of slightly less and more volume with the shape and atoms relaxed, at 0 K", "program": "dft", "known_error": "In our tests of r²SCAN on three strongly magnetic metals, the net moment's fall with pressure was within 12% of the measured one in two of them, but three times too small in YFe₂, and in 29 crystals whose d ln m/d ln V was 1 or more, another meta-GGA found no magnetic order in half, and typically differed by a factor of two in the rest."}, "notes": ["The remaining notes are on the crystal's structure and ground state.", "r²SCAN+U can choose the wrong magnetic order, or give one to a crystal that really has none."], "caution": "Some of these results are doubtful; see the notes after them.", "structure": {"cell": {"a": 12.443, "b": 4.058, "c": 6.793, "beta": 106.79}, "sites": [["Nb", "2a", 0, 0, 0], ["Nb", "2a", 0.1078, 0, 0.5848], ["Nb", "2a", 0.3168, 0, 0.0087], ["Mo", "2a", 0.4153, 0, 0.5948], ["O", "2a", 0.0632, 0, 0.2809], ["O", "2a", 0.1483, 0, 0.9224], ["O", "2a", 0.2627, 0, 0.6588], ["O", "2a", 0.3521, 0, 0.2836], ["O", "2a", 0.4751, 0, 0.9359], ["O", "2a", 0.5814, 0, 0.5797], ["O", "2a", 0.8274, 0, 0.9668], ["O", "2a", 0.9508, 0, 0.6474]], "relaxed_in": "r²SCAN+U (U = 2.7 eV on Mo)", "starting_structure": "a calculated one from the Alexandria database"}, "values": {"log_moment_slope_with_log_volume": null, "hydrostatic_bulk_modulus_GPa": null}, "ground_state": {"method": "r²SCAN+U", "program": "dft", "energy_above_hull_meV_per_atom": 109, "magnetic_order": "antiferromagnetic"}, "notes_on_the_results": {"notes": ["Under pressure the cell has a strain that costs next to nothing, so no slope is given.", "Its elastic constants didn't settle whether the structure is mechanically stable, and these results are for it with its symmetry kept.", "The remaining notes are on the crystal's structure and ground state.", "The lowest calculated mixture of competing phases rests on the fitted energy of Mo, with which that metal's compounds are usually off by 0.1 eV for each of its atoms, and seldom by over 0.3. Alloys and other metal-rich compounds of Mo are left out in r²SCAN+U, and one of them might lower the mixture.", "The crystal comes out as a metal with its U, which suits insulators: a U favours moments, and an order of charges or orbitals that would open a gap can be missed."]}, "run_times": {"this_property": ["r²SCAN+U relaxation in a fixed cell, 5 runs (24 atoms, 288 k-points, spin-polarised): from 3.8 min (5 steps) to 28 min (15 steps) on 16 vCPUs, summing to 58 min."]}}